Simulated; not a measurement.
{"formula": "Fe2IrPt", "space_group": "I4/mmm", "property": "relaxed structure and formation energy", "method": {"name": "r²SCAN", "program": "our DFT code", "known_error": "On magnetic metals in our tests, it missed measured formation enthalpies by 0.08 eV per atom and volumes by 2% on average. Its competing phases and elements may have used any of our builds. Put on one zero, their energies agreed within 0.13 meV per atom in nine of ten, but about one magnetic run in fifty ended in another state."}, "notes": ["A learned potential took the relaxation's first steps, and DFT finished it. No distortion of lower symmetry was looked for, except any that an order of spins or orbitals brings, so the crystal may be unstable against one.", "The values with spin–orbit coupling rest on a further run, with no atom moved and the spins started along c. All the others leave it out. In our tests on six compounds, our DFT code and VASP differed by 0.01 eV per atom on average in the coupling's effect on the formation energy.", "The hull is built from a list of measured and predicted phases of these elements, in the same method. Most of those were relaxed by a learned potential and then loosely by DFT, which in a few left the potential's cell as it was.", "In our tests the cohesive energies of 22 transition metals missed by 0.4 eV per atom on average, and a compound carries its elements' errors in proportion.", "The states at the Fermi level are averaged over about 0.1 eV.", "The formation energy is relative to ferromagnetic bcc Fe, fcc Ir and fcc Pt.", "Our list of phases has no other structure of this formula, so none was compared.", "r²SCAN puts the magnetic metals Cr, Fe and Co too low in energy beside many of their compounds, so one that has been made can seem unstable, most of all where that element is among its competing phases. In our tests, the formation energies of CoSb, Co₂P, Zr₂Co, HfCo₂, FeGe, FeSi and Cr₃Si lay about 0.1 to 0.2 eV per atom above measured ones, but those of Pt's alloys with Cr or Fe (CrPt₃, FePt, FePt₃ and Fe₃Pt) lay about as far below.", "r²SCAN can give a metal moments that are too large, or that the real one lacks, and can choose the wrong order."], "values": {"formation_energy_eV_per_atom": -0.266, "energy_above_hull_meV_per_atom": 5, "cohesive_energy_eV_per_atom": 5.8, "band_gap_eV": 0.0, "states_at_fermi_level_per_eV_per_atom": 0.51, "unenhanced_sommerfeld_coefficient_mJ_per_K2_per_mol_of_atoms": 1.2, "density_g_per_cm3": 15.24, "volume_Å3_per_atom": 13.6, "magnetic_order": "antiferromagnetic", "kind_of_order_is_decided_in_this_method": true, "net_moment_μB_per_formula_unit": 0.0, "formation_energy_with_spin_orbit_eV_per_atom": -0.255, "band_gap_with_spin_orbit_eV": 0.0, "states_at_fermi_level_with_spin_orbit_per_eV_per_atom": 0.51, "dimensions_of_bonding": 3, "is_polar": false, "nearest_neighbours_Å": {"Fe–Ir": 2.64, "Fe–Pt": 2.64}, "neighbours": {"Fe": "4 Ir at 2.64 Å, 4 Pt at 2.64 Å and 4 Fe at 2.79 Å [cuboctahedron]", "Ir": "8 Fe at 2.64 Å and 4 Pt at 2.79 Å [cuboctahedron]", "Pt": "8 Fe at 2.64 Å and 4 Ir at 2.79 Å [cuboctahedron]"}, "shortest_distances_of_other_pairs_Å": {"Ir–Ir": 3.94, "Pt–Pt": 3.94}, "lowest_mixture_of_other_formulas": [{"formula": "FeIr", "space_group": "Pm-3m", "share_of_atoms": 0.5, "formation_energy_eV_per_atom": -0.2, "structure_is_by_analogy": true}, {"formula": "FePt", "space_group": "P4/mmm", "share_of_atoms": 0.5, "formation_energy_eV_per_atom": -0.341, "structure_is_from": "the Materials Project"}], "energy_above_that_mixture_meV_per_atom": 5}, "structure": {"cell": {"a": 3.94, "c": 7.006}, "sites": [["Fe", "4d", 0, 0.5, 0.25], ["Ir", "2a", 0, 0, 0], ["Pt", "2b", 0, 0, 0.5]], "relaxed_in": "r²SCAN", "before_relaxation": {"source": "a calculated one from the Alexandria database", "space_group": "I4/mmm", "cell": {"a": 3.845, "c": 7.377}, "sites": [["Fe", "4d", 0, 0.5, 0.25], ["Ir", "2a", 0, 0, 0], ["Pt", "2b", 0, 0, 0.5]]}}, "run_times": {"relaxation_and_ground_state": ["The learned potential PET-OMat, first guess at the structure, which DFT may not use (4 atoms): 9 s on 4 vCPUs (AMD EPYC).", "Our DFT code, r²SCAN single point, 11 runs: from 7 s (4 atoms, 800 k-points, light settings) to 19 s (8 atoms, 432 k-points, spin-polarised, light settings) on 4 vCPUs (AMD EPYC), summing to 2.2 min.", "Our DFT code, r²SCAN single point, 3 runs (spin-polarised, light settings): from 10 s (8 atoms, 500 k-points) to 18 s (16 atoms, 216 k-points) on 16 vCPUs (AMD EPYC), summing to 40 s.", "Our DFT code, r²SCAN relaxation, 2 runs (4 atoms, 800 k-points, spin-polarised): 19 s (5 steps) and 22 s (6 steps) on 4 vCPUs (AMD EPYC).", "Our DFT code, r²SCAN relaxation, 3 runs (spin-polarised): from 9 s (4 atoms, 3,888 k-points, 4 steps) to 21 s (4 atoms, 3,888 k-points, 5 steps) on 16 vCPUs (AMD EPYC), summing to 50 s.", "Our DFT code, r²SCAN single point with band energies (4 atoms, 3,888 k-points, bands at 336 k-points, spin-polarised): 14 s on 16 vCPUs (AMD EPYC).", "Our DFT code, r²SCAN single point with density of states (4 atoms, 15×15×15 k-mesh, spin-polarised): 15 s on 16 vCPUs (AMD EPYC).", "Our DFT code, r²SCAN+SOC single point with density of states (4 atoms, 15×15×15 k-mesh): 35 s on 16 vCPUs (AMD EPYC).", "Together these used 53 vCPU-minutes."]}}